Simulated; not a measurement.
{"formula": "RhPdB", "space_group": "Fdd2", "property": "plasma frequency and Fermi velocity", "method": {"name": "r²SCAN", "program": "The DFT code and BoltzTraP2 26.3.1", "known_error": "In our tests on 28 metals, its plasma frequencies missed the measured ones by 13% in the median and were mostly too high, most of all in the magnets Fe and FeSn, at 1.7 and 2.6 times the measured."}, "notes": ["BoltzTraP2 interpolated the bands from 254 irreducible k-points. The sums over the Fermi surface are at 300 K, without spin–orbit coupling. The plasma frequency is Drude's, unscreened. All electrons are taken to have one mean free path λ, which isn't calculated. Correlations that make electrons heavier are left out."], "structure": {"cell": {"a": 8.679, "b": 10.091, "c": 6.616}, "sites": [["Rh", "16b", 0.0231, 0.131, 0], ["Pd", "16b", 0.0809, 0.1177, 0.5752], ["B", "16b", 0.0551, 0.2307, 0.2733]], "relaxed_in": "r²SCAN", "starting_structure": "a calculated one, made by putting other elements into a structure from the Materials Project or the Crystallography Open Database and relaxing it with the learned potential PET-OMat"}, "values": {"plasma_frequency_eV": 3.62, "rms_fermi_velocity_1e5_m_per_s": 3.89, "resistivity_times_mean_free_path_1e-16_ohm_m2": 15.7, "lowest_plasma_frequency_eV": 3.16, "highest_plasma_frequency_eV": 4.1, "resistivity_times_mean_free_path_along_best_axis_1e-16_ohm_m2": 12.6, "resistivity_times_mean_free_path_along_worst_axis_1e-16_ohm_m2": 20.8}, "ground_state": {"method": "r²SCAN", "program": "dft", "energy_above_hull_meV_per_atom": 0, "magnetic_order": "none"}, "notes_on_the_results": {"notes": ["The plasma frequency is 4.10 eV along a, 3.55 along c and 3.16 along b, with a root mean square of 3.62. On their own k-mesh, these sums have 0.40 states per eV and atom at the Fermi level.", "The resistivity times λ is 12.6 × 10⁻¹⁶ Ω m² along a, 15.9 along c and 20.8 along b, with a harmonic mean of 15.7."]}, "run_times": {"this_property": ["r²SCAN single point with band energies, 3 runs (12 atoms, 7×7×7 k-mesh): from 13 s (bands at 106 k-points) to 26 s (bands at 320 k-points) on 16 vCPUs (AMD EPYC), summing to 58 s.", "BoltzTraP2, band interpolation and Boltzmann transport, 2 runs (12 atoms): 5 s (6 bands, 106 irreducible k-points) and 10 s (7 bands, 254 irreducible k-points) on 4 vCPUs (AMD EPYC).", "Together these used 16 vCPU-minutes."]}}